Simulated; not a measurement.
{"formula": "YAlS3", "space_group": "Ama2", "property": "Bader charges", "method": {"name": "r²SCAN+rVV10, with Bader's analysis of the density", "program": "our DFT code", "known_error": "In our tests on over 100 crystals, our DFT code's and VASP's mean charges of an element differed by 0.01 e in the median, and by about 0.3 e at most, in perchlorates, where our DFT code's match a calculation with all the electrons."}, "notes": ["Sites are numbered by element in the order of the structure's list, and are given only where an element's atoms differ by 0.05 e or more.", "A Bader charge is not an oxidation state: in a salt it's usually smaller, and in an alloy it also counts how the atoms share the space.", "Our own script averages the atoms' charges, and gives any maximum of the density on a bond between two like atoms of a non-metal or metalloid to those atoms.", "The remaining notes are on the crystal's structure and ground state.", "The gap in r²SCAN+rVV10 is typically 20 to 30% too narrow, by our tests."], "values": {"mean_charges_e": {"Y": 2.05, "Al": 2.34, "S": -1.46}, "charges_of_unlike_sites_e": {"S1": -1.48, "S2": -1.48, "S3": -1.42}, "mean_basin_volumes_Å3": {"Y": 14.3, "Al": 5.4, "S": 34.2}}, "structure": {"cell": {"a": 3.864, "b": 20.73, "c": 6.327}, "sites": [["Y", "4b", 0.25, 0.17, 0], ["Al", "4b", 0.25, 0.3828, 0.0651], ["S", "4b", 0.25, 0.0735, 0.7008], ["S", "4b", 0.25, 0.2833, 0.2273], ["S", "4b", 0.25, 0.3883, 0.7163]], "relaxed_in": "r²SCAN+rVV10", "starting_structure": "a calculated one from the Alexandria database"}, "ground_state": {"method": "r²SCAN+rVV10", "program": "our DFT code", "energy_above_hull_meV_per_atom": 65, "magnetic_order": "none"}, "notes_on_the_results": {"notes": ["The basins leave out 3% of the cell, where the density is under 0.001 electrons per bohr³."]}, "run_times": {"this_property": ["Our DFT code, r²SCAN+rVV10 single point with Bader charges (10 atoms, 144 k-points): 30 s on 4 vCPUs (AMD EPYC)."]}}